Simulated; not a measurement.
{"formula": "LaCu2Ge2", "space_group": "P4/nmm", "property": "orbital make-up of the electronic states", "method": {"name": "r²SCAN, with Löwdin's projections of the states", "program": "our DFT code", "known_error": "In our tests on 61 crystals, our DFT code and VASP agreed within 0.05 eV on a centre and 1 point on a share nine times in ten, but another choice of orbitals often changes a share by 10 to 60% of itself, and typically moves a centre by 0.1 eV, or by 0.3 for an early metal's d and 0.7 for a metal's p."}, "notes": ["Our DFT code projects the states on free atoms' orbitals, made orthogonal by Löwdin's method, and our own script averages over energy, so counts and shares are approximate.", "A shell's centre is the mean energy of the middle 80% of its filled states, over all its element's atoms, and its marks are the means around their 10% and 90% points. Its count includes its share of the bonds, so a formally empty shell has one too.", "Energies are from the Fermi level, and states are counted down to −12 eV, or −17 for La 5d, Ge 4s and Ge 4p. A shell may have gaps between its marks, so its centre is a mean and needn't be a level. Weight in a distant band can pull a mark far out, and the centre too.", "Densities of states are of both spins, and are converged to about 5%, except beside narrow peaks and in dips. Those at the Fermi level are averaged over about 0.1 eV, so beside a steep edge they take in its tail.", "The rest of the states lies in shells that aren't named, such as most elements' outer s, or in no orbital, as between the atoms. Most metals' empty p shells aren't projected on, so their neighbours' counts and shares take in part of that weight.", "The d shell of La is wide enough to take in part of the neighbours' states, so its weight in the filled states and at the Fermi level can be too high.", "The f shell of La is empty in the free atom, so its count is mixed in from other states, and its weight in the filled states and at the Fermi level depends much on the projection."], "caution": "The crystal's structure or ground state is in some doubt; see the notes after the results.", "values": {"filled_shells": {"La 5d": {"electrons_per_atom": 2.3, "centre_eV": -2.68, "lower_mark_eV": -8.1, "upper_mark_eV": -0.4}, "La 4f": {"electrons_per_atom": 0.2, "centre_eV": -1.86, "lower_mark_eV": -5.3, "upper_mark_eV": -0.2}, "Cu 3d": {"electrons_per_atom": 9.7, "centre_eV": -3.4, "lower_mark_eV": -4.3, "upper_mark_eV": -2.3}, "Ge 4s": {"electrons_per_atom": 1.5, "centre_eV": -8.59, "lower_mark_eV": -10.5, "upper_mark_eV": -3.0}, "Ge 4p": {"electrons_per_atom": 3.1, "centre_eV": -2.97, "lower_mark_eV": -6.1, "upper_mark_eV": -0.7}}, "states_at_the_fermi_level_per_eV_per_atom": 0.36, "mean_states_per_eV_per_atom_in_ranges_from_the_fermi_level": {"−1.5 to 0 eV": 0.52, "−0.3 to 0 eV": 0.41, "0 to 0.3 eV": 0.32, "0 to 1.5 eV": 0.25}, "shares_at_the_fermi_level_percent": {"Ge 4p": 43, "La 5d": 25, "Cu 3d": 16, "La 4f": 5, "Ge 4s": 4, "the rest": 6}, "states_at_the_fermi_level_per_eV_per_atom_of_its_element": {"La 5d": 0.46, "La 4f": 0.092, "Cu 3d": 0.14, "Ge 4s": 0.038, "Ge 4p": 0.39}}, "structure": {"origin_choice": 2, "cell": {"a": 4.265, "c": 9.954}, "sites": [["La", "2c", 0.25, 0.25, 0.2469], ["Cu", "2a", 0.75, 0.25, 0], ["Cu", "2c", 0.25, 0.25, 0.6267], ["Ge", "2b", 0.75, 0.25, 0.5], ["Ge", "2c", 0.25, 0.25, 0.8721]], "relaxed_in": "r²SCAN", "starting_structure": "a calculated one from the Alexandria database"}, "ground_state": {"method": "r²SCAN", "program": "our DFT code", "energy_above_hull_meV_per_atom": 35, "magnetic_order": "none"}, "notes_on_the_results": {"notes": ["Within 1.5 eV of the Fermi level the density of states, per eV and atom and averaged over about 0.1 eV, is highest (0.69) at −1.30 eV. Within 1.5 eV of the Fermi level it is lowest (0.20) at +1.30 eV.", "The remaining notes are on the crystal's structure and ground state.", "The crystal lies 35 meV per atom above another structure of this formula, one from the Materials Project in space group I4/mmm."]}, "run_times": {"this_property": ["Our DFT code, r²SCAN single point with density of states (10 atoms, 256 k-points, 1,792-point k-mesh for the density of states): 21 s on 16 vCPUs (AMD EPYC)."]}}